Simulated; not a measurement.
{"formula": "K3Pu3SnS8", "space_group": "R-3m", "property": "orbital make-up of the electronic states", "method": {"name": "r²SCAN+rVV10, with Löwdin's projections of the states", "program": "our DFT code", "known_error": "In our tests on 61 crystals, our DFT code and VASP agreed within 0.05 eV on a centre and 1 point on a share nine times in ten, but another choice of orbitals often changes a share by 10 to 60% of itself, and typically moves a centre by 0.1 eV, or by 0.3 for an early metal's d and 0.7 for a metal's p."}, "notes": ["Our DFT code projects the states on free atoms' orbitals, made orthogonal by Löwdin's method, and our own script averages over energy, so counts and shares are approximate.", "A shell's centre is the mean energy of the middle 80% of its filled states, over all its element's atoms, and its marks are the means around their 10% and 90% points. Its count includes its share of the bonds, so a formally empty shell has one too.", "In reality the 5f states of Pu are much changed by spin–orbit coupling and by correlation, which are left out, so their figures are only a rough guide.", "Densities of states are of both spins, and are converged to about 5%, except beside narrow peaks and in dips. Those at the Fermi level are averaged over about 0.1 eV, so beside a steep edge they take in its tail.", "The empty d shell of K isn't projected on, though those of Ca, Sr and Ba are. So the other atoms' figures take in part of that weight, and can read up to about a fifth higher than they would beside one of those three.", "The rest of the states lies in shells that aren't named, such as most elements' outer s, or in no orbital, as between the atoms. Most metals' empty p shells aren't projected on, so their neighbours' counts and shares take in part of that weight.", "The d shell of Pu is wide enough to take in part of the neighbours' states, so its weight in the filled states and at the Fermi level can be too high.", "These states are calculated without spin–orbit coupling, which would split Sn 5p.", "The remaining notes are on the crystal's structure and ground state.", "A partly filled 5f shell has several states in r²SCAN, and a calculation can end in one that is up to 0.1 eV per atom above the lowest, with another gap and another ranking of the magnetic orders.", "r²SCAN puts the filled 5f levels of plutonium too high and the empty ones too low, which can close a gap, and then makes its magnetic order unreliable.", "r²SCAN+rVV10 can give a metal moments that are too large, or that the real one lacks, and can choose the wrong order."], "caution": "The crystal's structure or ground state is in some doubt; see the notes after the results.", "structure": {"cell": {"a": 8.094, "c": 21.984}, "sites": [["K", "9d", 0.5, 0, 0.5], ["Pu", "9e", 0.5, 0, 0], ["Sn", "3a", 0, 0, 0], ["S", "6c", 0, 0, 0.2646], ["S", "18h", 0.1745, 0.8255, 0.6016]], "relaxed_in": "r²SCAN+rVV10", "starting_structure": "a calculated one from the Alexandria database"}, "values": {"filled_shells": {"K 3p": {"electrons_per_atom": 6.0, "centre_eV": -14.2, "lower_mark_eV": -14.4, "upper_mark_eV": -13.8}, "Pu 6d": {"electrons_per_atom": 2.0, "centre_eV": null, "lower_mark_eV": null, "upper_mark_eV": -2.2}, "Pu 5f": {"electrons_per_atom": 5.3, "centre_eV": -1.05, "lower_mark_eV": -2.5, "upper_mark_eV": -0.2}, "Sn 5s": {"electrons_per_atom": 1.3, "centre_eV": -7.68, "lower_mark_eV": -13.4, "upper_mark_eV": -2.1}, "Sn 5p": {"electrons_per_atom": 1.8, "centre_eV": null, "lower_mark_eV": null, "upper_mark_eV": -3.6}, "S 3p": {"electrons_per_atom": 4.7, "centre_eV": -2.96, "lower_mark_eV": -4.4, "upper_mark_eV": -2.0}}, "states_at_the_fermi_level_per_eV_per_atom": null, "mean_states_per_eV_per_atom_in_ranges_from_the_fermi_level": {"−1.5 to 0 eV": 0.67, "−0.3 to 0 eV": 0.64, "0 to 0.3 eV": 0.15, "0 to 1.5 eV": 0.36}, "shares_at_the_fermi_level_percent": {"Pu 5f": 86, "S 3p": 6, "Pu 6d": 4, "Sn 5s": 3, "the rest": 1}, "states_at_the_fermi_level_per_eV_per_atom_of_its_element": null}, "ground_state": {"method": "r²SCAN+rVV10", "program": "our DFT code", "energy_above_hull_meV_per_atom": 28, "magnetic_order": "ferromagnetic", "kind_of_order_is_decided_in_this_method": false}, "notes_on_the_results": {"notes": ["Part of Pu 6d lies far down, among the s bands, which pull its lower mark down to −12.9 eV, and can pull its centre too, which comes out at −5.26 eV, so neither is given as a value.", "Part of Sn 5p lies far down, among the s bands, which pull its lower mark down to −12.8 eV, and can pull its centre too, which comes out at −6.14 eV, so neither is given as a value.", "Energies are from the Fermi level, and states are counted down to −12 eV, or −17 for K 3p, Pu 6d, Sn 5s, Sn 5p and S 3p. A shell may have gaps between its marks, so its centre is a mean and needn't be a level. Weight in a distant band can pull a mark far out, and the centre too.", "No value is given for the states at the Fermi level, since the states vary too steeply with energy there for an average to describe them.", "Within 1.5 eV of the Fermi level the density of states, per eV and atom and averaged over about 0.1 eV, is highest (1.53) at −1.20 eV. It stays above half of that from −1.33 to −0.93 eV. Unaveraged, it is under 0.002, as in a gap or a very light band, from about +1.10 to +1.45 eV.", "The remaining notes are on the crystal's structure and ground state.", "The ground state's moments on plutonium are the spins alone, without the orbital moments that spin–orbit coupling brings. The real moments on plutonium, and their order, may be quite different, or they may vanish.", "The magnetic order is undecided, since the lowest states are too close to rank with confidence."]}, "run_times": {"this_property": ["Our DFT code, r²SCAN+rVV10 single point with density of states (15 atoms, 6×6×6 k-mesh, 10×10×10 k-mesh for the density of states, spin-polarised): 1.7 min on 16 vCPUs (Intel Xeon)."]}}